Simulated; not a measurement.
{"formula": "HfTiS6", "space_group": "Pm", "property": "electronic permittivity and Born charges", "method": {"name": "HSE06 perturbation theory, with the ions held, on the structure from r²SCAN+rVV10", "program": "dft", "known_error": "In our tests of HSE06 on 19 crystals without moments, the electronic permittivity was typically 2% from the measured one, and at worst 35% too low."}, "notes": ["The indices and the reflectance, at normal incidence, hold well below the gap and above the vibrations, and the polarisability is by Clausius and Mossotti's relation. A single permittivity is a mean over directions, and the single index and the reflectance follow from the mean electronic permittivity. The principal indices are listed lowest first, and the birefringence is their spread.", "Tensors have x along a and y in the plane of a and b, and a Born tensor is that of the atom at its site's listed position, with a row for each direction of the field. An element's sites are numbered in the structure's order.", "The structure's stability wasn't tested in HSE06.", "The values leave out spin–orbit coupling."], "caution": "Some of these results are doubtful; see the notes after them.", "values": {"electronic_permittivity": 7.48, "refractive_index": 2.73, "principal_refractive_indices": [2.343, 2.81, 3.008], "birefringence": 0.665, "reflectance_below_the_gap": 0.216, "electronic_polarisability_Å3_per_formula_unit": 25.5, "electronic_permittivity_tensor": [[7.89, 0, 0.01], [0, 9.05, 0], [0.01, 0, 5.49]], "born_charges_e": [{"site": "Hf", "mean": 3.49, "tensor": [[2.66, 0, 0.02], [0, 5.39, 0], [0.03, 0, 2.42]]}, {"site": "Ti", "mean": 3.29, "tensor": [[2.72, 0, 0.03], [0, 5.66, 0], [0.02, 0, 1.48]]}, {"site": "S1", "mean": -0.73, "tensor": [[-0.27, 0, -0.19], [0, -1.64, 0], [-0.76, 0, -0.27]]}, {"site": "S2", "mean": -1.8, "tensor": [[-1.99, 0, -0.02], [0, -2.42, 0], [-0.01, 0, -1.01]]}, {"site": "S3", "mean": -0.67, "tensor": [[-0.11, 0, 0.18], [0, -1.66, 0], [0.75, 0, -0.26]]}, {"site": "S4", "mean": -0.88, "tensor": [[-0.44, 0, -0.07], [0, -1.56, 0], [-0.56, 0, -0.65]]}, {"site": "S5", "mean": -0.84, "tensor": [[-0.25, 0, 0.06], [0, -1.6, 0], [0.55, 0, -0.67]]}, {"site": "S6", "mean": -1.85, "tensor": [[-2.33, 0, -0.01], [0, -2.18, 0], [-0.01, 0, -1.04]]}]}, "structure": {"cell": {"a": 5.057, "b": 3.504, "c": 8.9, "beta": 97.42}, "sites": [["Hf", "1a", 0, 0, 0], ["Ti", "1b", 0.4307, 0.5, 0.693], ["S", "1a", 0.1906, 0, 0.5274], ["S", "1a", 0.4762, 0, 0.8937], ["S", "1a", 0.5918, 0, 0.525], ["S", "1b", 0.2493, 0.5, 0.1775], ["S", "1b", 0.8384, 0.5, 0.1812], ["S", "1b", 0.952, 0.5, 0.7899]], "relaxed_in": "r²SCAN+rVV10", "starting_structure": "a calculated one from the Open Quantum Materials Database"}, "ground_state": {"method": "r²SCAN+rVV10", "program": "dft", "energy_above_hull_meV_per_atom": 11, "magnetic_order": "none"}, "notes_on_the_results": {"notes": ["Those differ slightly, which adds to the error of any difference between the runs, and can by itself fail a check.", "The field's first k-mesh was too coarse, so HSE06's response is from a finer one.", "Light that passes straight through the layers has indices of 2.810 and 3.008, which differ by 0.198.", "Where the gap without exact exchange is narrow or closed, as it is here, HSE06's electronic permittivity can be far off.", "The remaining notes are on the crystal's structure and ground state.", "At its size, the gap in r²SCAN+rVV10 is typically 20 to 40% too narrow, by our tests, and can be under half the real one."]}, "run_times": {"this_property": ["HSE06 single point (8 atoms, 48 k-points): 16 s on 16 vCPUs (AMD EPYC).", "HSE06 DFPT permittivity and Born charges with their ground state (8 atoms, 48 k-points): 14 min on 16 vCPUs (AMD EPYC).", "r²SCAN DFPT permittivity and Born charges with their ground state (8 atoms, 48 k-points): 38 s on 16 vCPUs (AMD EPYC).", "r²SCAN DFPT permittivity and Born charges with their ground state (8 atoms, 150 k-points, 702-point k-mesh for the density and further k-points of its own for the field's response): 65 s on 16 vCPUs (AMD EPYC).", "HSE06 DFPT permittivity and Born charges with their ground state (8 atoms, 200 k-points, further k-points of its own for the field's response): 2.4 min on 32 vCPUs (AMD EPYC).", "Together these used 5.5 vCPU-hours."]}}